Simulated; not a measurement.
{"formula": "CsNpCl6", "space_group": "R-3m", "property": "refractive index and optical absorption", "method": {"name": "r²SCAN+rVV10 by independent particles, moved to HSE06's gap, without excitons, local fields, phonons or spin–orbit coupling", "program": "dft", "known_error": "We have no test on magnets, and in our tests on 54 other crystals with direct gaps over 1.2 eV, it missed the refractive index measured below the gap by 3% on average."}, "notes": ["Spin–orbit coupling, which is left out, splits a partly filled f shell, and may change the gap and this spectrum markedly.", "The onsets share the error of HSE06's gap. We have no test on such magnets, and in our tests on four magnetic dioxides of actinides HSE06 missed the measured gap by 0.3 eV on average.", "The remaining notes are on the crystal's structure and ground state.", "A partly filled 5f shell has several states in r²SCAN, and a calculation can end in one that is up to 0.1 eV per atom above the lowest, with another gap and another ranking of the magnetic orders.", "The ground state's moments on neptunium are the spins alone, without the orbital moments that spin–orbit coupling brings. The real moments on neptunium, and their order, may be quite different, or they may vanish.", "r²SCAN puts the filled 5f levels of neptunium too high and the empty ones too low, so the real gap may be much wider than r²SCAN's, as it was by 1.5 to 2 eV in our tests of three dioxides.", "r²SCAN+rVV10 can choose the wrong magnetic order, or give one to a crystal that really has none."], "caution": "Some of these results are doubtful; see the notes after them.", "values": {"refractive_index_at_long_wavelengths": 1.84, "electronic_permittivity": 3.37, "refractive_index_at_589_nm": 1.9, "refractive_index_at_589_nm_by_polarisation": {"across c": 1.89, "along c": 1.92}, "birefringence_at_long_wavelengths": 0.048, "birefringence_at_589_nm": 0.061, "abbe_number": null, "onset_of_direct_absorption_at_1_per_μm_eV": 3.23, "onset_of_direct_absorption_at_10_per_μm_eV": 3.64, "direct_absorption_at_589_nm_per_μm": 0, "efficiency_of_an_ideal_solar_cell_0.5_μm_thick_by_direct_absorption_percent": 3.2}, "structure": {"cell": {"a": 9.819, "c": 9.097}, "sites": [["Cs", "3a", 0, 0, 0], ["Np", "3b", 0, 0, 0.5], ["Cl", "18h", 0.1199, 0.8801, 0.6621]], "relaxed_in": "r²SCAN+rVV10", "starting_structure": "a calculated one from the Alexandria database"}, "ground_state": {"method": "r²SCAN+rVV10", "program": "dft", "energy_above_hull_meV_per_atom": 13, "magnetic_order": "antiferromagnetic"}, "notes_on_the_results": {"notes": ["Every transition is moved up by 1.59 eV, which makes the least direct gap 2.58 eV, as in HSE06. The band gap in HSE06 is 2.49 eV, and without phonons nothing is absorbed between the two.", "The transition across r²SCAN+rVV10's least direct gap is forbidden or nearly so: its Kane energy 2|p|²/m is under 0.01 eV. No transition at that point up to 3.0 eV higher has a mean Kane energy of 1 eV.", "Direct absorption that is under 1 per μm, but can still matter in a thick piece, begins at the least direct gap of 2.58 eV.", "Some polarisation reaches 1 per μm at 2.96 eV, and at 3.37 eV all of them do, a spread of 0.41 eV. By axis, it is first reached at 3.26 eV across c and 3.02 eV along c. In between, the strongest absorption falls back to 0.08 per μm, at 3.12 eV.", "Up to 10 eV, the mean ε₂, smoothed by 0.1 eV, has 6 peaks, of which the lowest in energy and the most prominent are 1.8 at 3.8 eV, 1.9 at 4.5 eV, 2.6 at 6.2 eV and 3.1 at 8.8 eV.", "The mean index rises by 0.0638 from 656 to 486 nm, for an Abbe number of 14.1, which doesn't count, since the crystal absorbs at or near those wavelengths.", "Sunlight (AM1.5G) offers 6.3 mA/cm² above the band gap of 2.49 eV, of which a film 500 nm thick on a mirror, with no reflection at its front, absorbs 1.6 by direct transitions. With only the radiative loss of a perfect absorber with that gap, a film's efficiency would be 3.2%. That is as uncertain as the absorption near the edge.", "The shift exceeds the gap that it corrects, so the strength of the absorption near the edge is uncertain. Where that absorption is strong, the index is uncertain too, even at long wavelengths. In a magnet one shift for all transitions is crude, and those within an ion's own shell, which colour many such crystals, are missing. Its magnetic order, with its orbitals, has less symmetry than the given structure, and so adds to any difference between polarisations. Domains, or warmth, would average that part out. With Np, spin–orbit coupling could lower the edge by anything from almost nothing to about 1.2 eV, and no value from this spectrum is corrected for that. If p, d or f levels of Np form a band edge, spin–orbit coupling mixes them, which can brighten a weak or forbidden transition, though not one that parity forbids, and can shrink the spread between polarisations. r²SCAN+rVV10 misplaces the f levels of Np, so the transitions from or to them are unreliable.", "The order of its spins splits polarisations that the given structure makes alike, so the spread of the onsets is unsure, and the birefringence may owe something to that order.", "The remaining notes are on the crystal's structure and ground state.", "In its magnetic order, a distortion strains the crystal by up to 1.8% and shifts atoms by up to 0.02 Å, which is averaged out in the structure that is given."]}, "run_times": {"this_property": ["HSE06 single point with band energies (16 atoms, 20 k-points, bands at 7 k-points, spin-polarised): 9.5 min on 16 vCPUs (AMD EPYC).", "HSE06 single point with band energies (16 atoms, 20 k-points, bands at 7 k-points, spin-polarised): 6.5 min on 32 vCPUs (AMD EPYC).", "PBEsol+U single point, 2 runs (16 atoms, 6 k-points, spin-polarised): 18 to 35 s each on 4 vCPUs (Intel Xeon).", "PBEsol+U search for the lowest filling of the orbitals (16 atoms, 6 k-points, spin-polarised, light settings): 65 s on 4 vCPUs (Intel Xeon).", "r²SCAN+rVV10 single point with independent-particle optics, 2 runs (16 atoms, 80 k-points, spin-polarised): 1.8 min (1 k-point for the optics, 50 empty bands) and 14 min (112 empty bands, k·p interpolation between the k-points) on 16 vCPUs.", "Together these used 10 vCPU-hours."]}}